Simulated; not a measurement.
{"formula": "NaPdUSe3", "space_group": "Cmcm", "property": "effective masses", "method": {"name": "r²SCAN without spin–orbit coupling or phonons, as the bare bands' conductivity masses, averaged over each edge's carriers at 300 K", "program": "The DFT code and BoltzTraP2 26.3.1", "known_error": "We have no test on magnets or on bands as narrow as its holes', whose masses depend strongly on the functional, and whose real carriers often hop as small polarons."}, "notes": ["A carrier's mass is the harmonic mean over directions.", "The distance to the next band is the least at one k-point, among the states within 0.1 eV of the edge.", "The moments are held in their order, which a real crystal may have lost at 300 K. Another order, even of nearly the same energy, can halve or double a heavy mass.", "Values are capped at 50 mₑ. A heavier mass is only rough, and the interpolation's noise can make it far too light.", "In reality an actinide's 5f bands are much changed by spin–orbit coupling and by correlation, which are left out, so the figures for any edge that is made of them are only a rough guide.", "The remaining notes are on the crystal's structure and ground state.", "A partly filled 5f shell has several states in r²SCAN, and a calculation can end in one that is up to 0.1 eV per atom above the lowest, with another gap and another ranking of the magnetic orders.", "The ground state's moments on uranium are the spins alone, without the orbital moments that spin–orbit coupling brings. The real moments on uranium, and their order, may be quite different, or they may vanish.", "r²SCAN puts the filled 5f levels of uranium too high and the empty ones too low, so the real gap may be much wider than r²SCAN's.", "r²SCAN can choose the wrong magnetic order, or give one to a crystal that really has none."], "caution": "Some of these results are doubtful; see the notes after them.", "structure": {"cell": {"a": 4.07, "b": 13.524, "c": 10.53}, "sites": [["Na", "4c", 0, 0.2426, 0.25], ["Pd", "4c", 0, 0.5331, 0.25], ["U", "4a", 0, 0, 0], ["Se", "4c", 0, 0.9192, 0.25], ["Se", "8f", 0, 0.3618, 0.5539]], "relaxed_in": "r²SCAN", "starting_structure": "a calculated one from the Alexandria database"}, "values": {"electron_mass_mₑ": 2.2, "electron_masses_by_direction_mₑ": {"along a": 1.1, "along c": 3.1, "along b": 7.1}, "electron_density_of_states_mass_mₑ": 3.8, "effective_density_of_conduction_states_at_300_K_per_cm3": 1.9e+20, "distance_to_the_next_conduction_band_of_its_spin_eV": 0.0, "hole_mass_mₑ": 3.0, "hole_masses_by_direction_mₑ": {"along a": 1.7, "along c": 2.6, "along b": "over 50"}, "hole_density_of_states_mass_mₑ": 10, "effective_density_of_valence_states_at_300_K_per_cm3": 8.3e+20, "distance_to_the_next_valence_band_of_its_spin_eV": 0.0}, "ground_state": {"method": "r²SCAN", "program": "dft", "energy_above_hull_meV_per_atom": 36, "magnetic_order": "antiferromagnetic"}, "notes_on_the_results": {"notes": ["Holes: 1.68 mₑ along a, 2.57 along c and 93 along b, with a harmonic mean of 3.01. Their density-of-states mass, with all bands and valleys, is 10.3 mₑ. At the edge's own wavevector, the next band of its spin lies 0.02 eV lower. Among the states within 0.1 eV of the edge, that vertical distance falls to zero.", "The gap of these bands, 0.30 eV, is well under HSE06's, 0.54, so their edges may be other states than the real ones, or have other shapes.", "The magnetic cell is twice as large as the crystal's primitive cell. That folds the bands, so the next band can be the same one, brought from another wavevector.", "The remaining notes are on the crystal's structure and ground state.", "The ground state's band edges weren't searched for again with spin–orbit coupling, so its gap with that may be too wide."]}, "run_times": {"this_property": ["r²SCAN single point with band energies, 7 runs (24 atoms, 96 k-points, spin-polarised): from 1.8 min (bands at 2 k-points) to 6.6 min (bands at 259 k-points) on 16 vCPUs (Intel Xeon), summing to 32 min.", "BoltzTraP2, band interpolation and Boltzmann transport (24 atoms, 26 bands, 611 irreducible k-points): 19 s on 4 vCPUs (AMD EPYC).", "Together these used 8.6 vCPU-hours."]}}